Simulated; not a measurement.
{"film": "amorphous In–Ga oxide (In:Ga = 1:1)", "defect": "an oxygen vacancy", "method": "Plane-wave PAW DFT in VASP 6.6.1, with the potentials In_d, Ga_d_GW, Zn, O and H, at 450 eV, in a periodic amorphous cell of about 72 metal atoms, made self-consistent at the one k-point (¼, ¼, ¼). Each run begins with a rough one in PBEsol, which in a charged cell gives a BRMIX warning, as it starts from neutral atoms. Every run is a single point at a structure that r²SCAN relaxed in our DFT code, in a cell that a learned potential had quenched. A defect's structure is a minimum from a search about one site. It needn't be the lowest there, nor its charge the stable one. The cell has one defect for about 100 O, and a uniform background cancels any charge. Its O are matched to the perfect film's by the least movement, which also names any vacant site, and a distance from the defect is from the nearest of that site and its H. r²SCAN and LAK are meta-GGAs, and HSE06 is a screened hybrid. A quadrupole coupling, as NMR sees it, is C_Q = eQV_zz/h, where V_zz is the largest principal value in size of the electric field gradient at the nucleus, with the atoms at rest and no spin. η is that tensor's asymmetry, from 0 to 1, and near 1 the sign of C_Q means little. Q is 2.85783 for ²H, −25.58 for ¹⁷O, 772 for ¹¹⁵In, 107 for ⁷¹Ga and 122 for ⁶⁷Zn, in mb (Pyykkö, Mol. Phys. 116, 1328, 2018), the last good to 8%. The cores are frozen, so their polarisation is left out. The atoms described are any H, any hydroxyl's O, the nearest metal to any H on metal and, where electrons are trapped, the nearby metal or pair of metals whose spheres gain most s electrons in r²SCAN. Beside an H, those must also match the metals that hold the electrons in our DFT code. If that leaves no O or no metal, the most changed one is added, which is that within 4 Å whose 1s level the defect moves most, up or down. In, Ga and Zn count as bonded to O within 2.65, 2.35 and 2.5 Å, and to H within 2.45, 2.2 and 2.25, and H to O within 1.3.", "film's_making": "The film is modelled by 8 cubic, periodic and stoichiometric cells of 180 atoms, with no surface and no hydrogen of their own. A learned potential cooled each from a melt, at 10 K/ps from 1,900 to 700 K, at no pressure. r²SCAN relaxed the cells to zero pressure, though a cube keeps a shear stress of about 1 GPa, and aged them: it put a vacancy (neutral, and +2) or a proton at each O, or a hydride beside each metal atom, relaxed, undid that and relaxed again, and kept any form that was over 0.04 eV lower with no O–O or metal–metal bond. A wider search can still find lower ones. A sputtered or ALD film isn't made so, and its structure may differ.", "known_errors": "Against PySCF's r²SCAN with all electrons in 11 small molecules, the gradients at In, Ga and Zn were on average 10 to 12% too small with the usual potentials, and 2 to 4% with semicore ones, which free the next s and p shells. With either they were about 4% too small at O, and 3% too large at H. In four cells of amorphous InGaZnO₄, semicore potentials raised In's by 10%, Ga's by 9% and Zn's by 4%. No value here is corrected for that. In five defects' cells with the usual potentials, a cutoff of 600 eV or four k-points moved an element's in r²SCAN by under 1% on average. No larger cell was tried, and no second code has repeated a film.", "lab_check": "Against seven measured couplings of Zn, Ga and O in crystalline oxides and hydroxides, r²SCAN's median miss was 20%, which misses our bar of 15%, LAK's 20% and HSE06's 18%. r²SCAN's were 20 to 26% too small at three Ga, 43% at the one Zn, and up to 17% too large at three O. With semicore potentials, which we tried afterwards, its median miss was 18%. We found none at In or H, or in a film.", "series": "Quadrupole couplings: oxygen vacancies in amorphous In–Ga oxide (In:Ga = 1:1)", "cell": {"name": "cell 8, site 169", "atoms_with_no_defect": "In36 Ga36 O108", "side_Å": 13.16, "film's_density_g/cm³": 6.02}, "charge": "+2", "metals_about_the_vacant_site_in_the_perfect_film": "In2Ga", "atoms_within_4_Å_of_the_defect_or_described_below,_by_their_numbers_in_this_cell,_xyz_in_Å": "the vacant site: 0.00 0.00 0.00; O 155: 1.52 -0.56 0.47; In 33: -0.93 0.08 1.68; O 164: -0.10 0.37 -2.08; In 3: -0.64 -1.63 -1.45; O 175: -1.27 -1.95 0.66; Ga 39: 0.85 2.10 -1.35; O 117: -2.73 0.34 0.69; O 87: 1.31 2.67 0.45; O 125: 2.43 1.13 -1.40; Ga 54: 1.73 -1.64 1.93; O 149: 0.62 -0.57 2.95; In 17: 2.67 -1.08 -1.30; O 107: -1.18 2.38 1.79; In 6: 2.96 1.25 0.80; O 138: -0.83 2.91 -1.35; O 174: 1.14 -2.40 -2.21; Ga 55: -3.30 -1.30 -0.04; O 79: -2.68 -1.51 -1.82; Ga 60: 0.04 0.50 -3.94", "about_this_form": ["A wider search in r²SCAN has since found a lower form at this site and charge."], "nuclei": [{"nucleus": "¹⁷O of atom 175", "is": "the most changed O within 4 Å", "neighbours_(and_how_many_O_each_metal_has)": "In at 2.22 Å (5 O), In at 2.24 Å (5 O), Ga at 2.24 Å (5 O), In at 2.30 Å (5 O)", "from_the_defect_Å": 2.42, "in_the_perfect_film": "Ga at 2.09 Å (5 O), In at 2.13 Å (5 O), In at 2.25 Å (5 O), In at 2.51 Å (6 O)", "moved_from_there_Å": 0.39, "in_the_perfect_film_in_r²SCAN": {"C_Q_MHz": -3.62, "η": 0.24}, "C_Q_MHz": {"r²SCAN": -3.32, "LAK": -3.15, "HSE06": -3.51}, "η": {"r²SCAN": 0.7, "LAK": 0.73, "HSE06": 0.69}}, {"nucleus": "¹¹⁵In of atom 33", "is": "the most changed metal within 4 Å", "neighbours": "O at 2.07, 2.10, 2.12, 2.30 and 2.32 Å; nearest metal In at 3.18 Å", "from_the_defect_Å": 1.93, "in_the_perfect_film": "O at 2.04, 2.09, 2.10, 2.13 and 2.25 Å; nearest metal Ga at 3.10 Å", "moved_from_there_Å": 0.24, "in_the_perfect_film_in_r²SCAN": {"C_Q_MHz": 374, "η": 0.41}, "C_Q_MHz": {"r²SCAN": -290, "LAK": -288, "HSE06": -309}, "η": {"r²SCAN": 0.74, "LAK": 0.72, "HSE06": 0.74}}], "other_atoms_within_4_Å": {"columns": "the atom (and its neighbours), its distance from the defect in Å, C_Q in MHz in the perfect film in r²SCAN, the same here in r²SCAN, LAK and HSE06, and η here in r²SCAN", "rows": ["O 155 (In2Ga, was In2Ga2) 1.69 -2.11 -1.63 -1.59 -1.66 0.53", "O 164 (InGa2, was InGa3) 2.12 1.61 5.25 4.97 5.45 0.32", "In 3 (5 O, was 6 O) 2.27 286 -293 -290 -307 0.45", "Ga 39 (5 O) 2.64 -19.8 -34.4 -34.7 -35.6 0.56", "O 117 (In2Ga) 2.84 3.80 4.13 3.70 4.45 0.23", "O 87 (In2Ga2) 3.01 -2.44 2.79 2.76 2.76 0.90", "O 125 (In3Ga) 3.02 2.02 2.94 2.76 3.08 0.48", "Ga 54 (4 O) 3.07 16.4 -16.6 -16.6 -17.2 0.38", "O 149 (InGa2) 3.07 5.95 5.82 5.56 5.98 0.28", "In 17 (6 O) 3.16 240 232 229 244 0.76", "O 107 (In4, was In3) 3.20 3.56 3.03 2.83 3.20 0.53", "In 6 (7 O) 3.31 -158 -100 -99 -106 0.48", "O 138 (InGa2) 3.32 5.30 5.86 5.38 6.12 0.19", "O 174 (In3Ga) 3.45 -3.11 -2.64 -2.52 -2.73 0.32", "Ga 55 (5 O) 3.55 -14.2 -19.2 -19.4 -20.0 0.71", "O 79 (In2Ga2) 3.58 2.82 2.62 2.41 2.75 0.79", "Ga 60 (4 O) 3.97 30.9 21.7 21.6 22.5 0.16"]}, "run_times": ["r²SCAN ground state, with core levels and field gradients, in VASP, 2 runs (179 to 180 atoms): 702 to 893 s each on 16 vCPUs (AMD EPYC, Intel Xeon).", "LAK ground state, with core levels and field gradients, in VASP (179 atoms): 800 s on 16 vCPUs (Intel Xeon).", "HSE06 ground state, with core levels and field gradients, in VASP (179 atoms): 3,058 s on 16 vCPUs (AMD EPYC)."]}